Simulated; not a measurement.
{"formula": "Rb2Np(PO4)2", "space_group": "P-3", "property": "Mössbauer parameters", "of": {"nucleus": "237Np"}, "method": {"name": "r²SCAN", "program": "dft", "known_error": "In our tests its isomer shifts missed 6 measured ones by 6 mm/s on average, of a range of 92."}, "notes": ["The parameters are for atoms at rest. They are calculated with harder PAW data than usual. Velocities are for the γ ray of 59.54 keV. They are calculated without the U, on the structure and in the magnetic order that r²SCAN+U gave. The coupling is eQVzz, for the ground level's tabulated quadrupole moment Q of +3886 mb (Stone, IAEA, INDC(NDS)-0833, 2021).", "The isomer shift is against NpAl₂, from the density at the nucleus by a straight line that is fitted to the measured shifts of 6 sites. So few sites, of which only one is in a metal, make the known error itself unsure. The one of Np(VI) was missed by 16 mm/s when it was left out of the fit. We haven't compared this nucleus's calculated couplings with measured ones.", "Spin–orbit coupling is left out, which can move the gradients at and beside Np. In our tests it moved some heavy elements' by next to nothing, and Bi's in Bi₂Se₃ by over half.", "The gradients are those of the magnetic state, whose order, uneven filling of the orbitals or slight distortion can give a site a gradient or an asymmetry that the structure's symmetry forbids.", "The remaining notes are on the crystal's structure and ground state.", "The ground state's moments on neptunium are the spins alone, without the orbital moments that spin–orbit coupling brings. The real moments on neptunium, and their order, may be quite different, or they may vanish.", "r²SCAN+U can choose the wrong magnetic order, or give one to a crystal that really has none."], "caution": "The crystal's structure or ground state is in some doubt; see the notes after the results.", "structure": {"cell": {"a": 5.332, "c": 9.593}, "sites": [["Rb", "2d", "1/3", "2/3", 0.3544], ["Np", "1a", 0, 0, 0], ["P", "2d", "1/3", "2/3", 0.8043], ["O", "2d", "1/3", "2/3", 0.6466], ["O", "6g", 0.0871, 0.3735, 0.8607]], "relaxed_in": "r²SCAN+U (U = 1 eV on Np)", "starting_structure": "a guess, made by putting other elements into another crystal's structure, and relaxing or resizing it with learned potentials"}, "values": {"sites": {"Np": {"isomer_shift_mm_per_s": -7, "quadrupole_coupling_mm_per_s": null}}}, "ground_state": {"method": "r²SCAN+U", "program": "dft", "energy_above_hull_meV_per_atom": 0, "magnetic_order": "ferromagnetic", "kind_of_order_is_decided_in_this_method": false}, "notes_on_the_results": {"notes": ["At Np the calculation gives a quadrupole coupling eQVzz of −20.19 mm/s, from Vzz = −10.3 along c and η = 0, with Vzz in 10²¹ V/m².", "No quadrupole coupling is given as a value, since the f shell may be partly filled, and this calculation can't be relied on for which of its orbitals are filled.", "No hyperfine field is given, since at Np it usually comes mostly from the 5f electrons' orbital moment, which needs spin–orbit coupling.", "The remaining notes are on the crystal's structure and ground state.", "The magnetic order is undecided, since the lowest states are too close to rank with confidence.", "The electrons with a U may settle in several states, and this is the lowest that a search found in this cell."]}, "run_times": {"this_property": ["r²SCAN single point (13 atoms, 48 k-points, spin-polarised): 16 s on 4 vCPUs (Intel Xeon).", "r²SCAN single point (13 atoms, 196 k-points, spin-polarised): 24 s on 16 vCPUs (Intel Xeon).", "r²SCAN single point with electric field gradients (13 atoms, 196 k-points, spin-polarised, 800 eV cutoff): 28 s on 16 vCPUs (AMD EPYC).", "Together these used 15 vCPU-minutes."]}}